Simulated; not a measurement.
{"what": "The passage of one Mo atom through monolayer h-BN with a 21.8° tilt boundary of pentagons and heptagons, with B–B bonds.", "series": ["Metals through monolayer h-BN with a 21.8° tilt boundary of pentagons and heptagons, with B–B bonds (the metal changes)", "Mo through openings in monolayer h-BN (the opening changes)"], "method": "Plane-wave PAW DFT in our DFT code, with a smooth cutoff about 510 eV, Gaussian smearing of 0.01 eV, a dipole correction and a search for lower electronic states at each minimum and top. Structures, and every value that names no other method, are from r²SCAN+rVV10 on Γ alone, at its own lattice constant. The values of HSE06+rVV10, rev-vdW-DF2, RPBE are single points at those structures, and not their own minima or saddles. HSE06's rVV10 has our DFT code's own fitted damping. RPBE has no dispersion. The periodic cell is neutral, with one guest, and the sheet free-standing, with no substrate, metal film or field. Energies are static, with no zero-point or thermal terms, and with collinear spin and no spin–orbit coupling.", "search": "The learned potential PET-MAD-S 1.6 proposed the structures: it dropped the atom on up to ten spots of each face (or of one, where they're alike) and put it at 16 random places in the sheet, all within 2.3 Å of the defect's middle, and relaxed 15 ways through, of which 1 had its minima relaxed in DFT. The minima and tops given here were then relaxed in r²SCAN+rVV10, with every atom free and the cell fixed, the tops by a climbing elastic band. The atom was also dropped into the widest channel in r²SCAN+rVV10 itself. The path is the lowest over all those hops, which may be joined through copies by symmetry. Hops that looked far lower than the highest weren't climbed. No path was tried on which the atom stays behind in place of one of the sheet's, so a lower route may exist.", "lab_check": "The barriers are unchecked, as we found no measured one for a metal's passage through a known opening. Against related measurements, mostly on supported sheets or bulk crystals, r²SCAN+rVV10 missed two of our marks. Taking a top under the free atom's energy plus 0.3 eV as passable, it gave 4 of 5 reported outcomes (3 of them inferred with DFT's help), but not the only one that was blocked, Au at bilayer silica. For K on graphene it gave a binding 46% (0.46 eV) stronger, and a height just over 7% lower, than those on graphite, against marks of 25% and 7%. It met our marks on 6 bond lengths in graphene's holes (1.2% off on average; 4 are EXAFS fits of N-doped carbon powders) and on adatoms' sites and magnetism (5 of 6 right, but not Co's site).", "known_errors": "The search can miss a lower path or minimum. A second one, with other random starts and twice the effort, moved 5 of 58 random cases' barriers by over 0.1 eV: one down by 0.4 eV (53%), and four up by 8 to 14%. Another learned potential led DFT to a barrier over 0.1 eV lower in 2 of 27 (by 4 to 5%), and to such a deeper minimum in 1 of 28 (by 7% of its binding). Cells about twice as large moved 10 barriers by 0.05 eV on average (1.5% of their mean, but 45% of the smallest), and their binding energies by up to 7%, though the cases that depend most on the k-mesh weren't among them. In 4 cases VASP, on the same structures, differed by up to 0.02 eV in the barrier (at most 8%) and up to 0.13 eV in the binding energy (29% of that one).", "definitions": "A minimum counts if the guest has pulled none of the sheet's atoms from its place and lies within 3.1 Å of the defect's axis, or else only where no other was found. A landing is the lowest such one that an atom dropped from that side relaxed into, which can lie within the sheet, or at which the proposed paths stopped at over 0.5 Å from the middle on that side, if the way from there has the same top. A barrier is the path's top over that landing, so it leaves out the energy to get away again afterwards. The binding energy is the free atom's and the empty sheet's, less that of the deepest minimum that counts, which needn't lie on the path. A height is over the sheet's middle plane, as that lies about the atom. The solid metal is bcc Mo.", "empty_sheet": {"cell": "B48N48", "unstrained_lattice_constant_A": 2.499, "faces_are_alike": false, "widest_straight_channel_radius_to_the_nuclei_A": 1.59, "buckling_A": 2.13, "cell_moment_muB": {"r²SCAN+rVV10": 0.0, "HSE06+rVV10": 0.0, "rev-vdW-DF2": 0.0, "RPBE": 0.0}, "highest_filled_and_lowest_empty_level_from_the_upper_vacuum_eV": {"r²SCAN+rVV10": [-5.38, -2.05], "HSE06+rVV10": [-5.95, -1.81]}, "about": "The cell holds two opposed boundaries, 9.7 Å apart, and its sides were relaxed before the guest came. The second has the other element's like bonds, and the levels can be its."}, "free_atom_moment_muB": {"r²SCAN+rVV10": 6.0, "HSE06+rVV10": 6.0, "rev-vdW-DF2": 6.0, "RPBE": 6.0}, "outcome": "In r²SCAN+rVV10 the cell's moment is 6 μB at the upper landing and 2 at the top, so the barrier assumes that the spin changes freely on the way.", "energies": {"barrier_from_above_eV": {"r²SCAN+rVV10": 3.15, "HSE06+rVV10": 3.28, "rev-vdW-DF2": 2.36, "RPBE": 2.66}, "barrier_from_below_eV": {"r²SCAN+rVV10": 2.98, "HSE06+rVV10": 3.11, "rev-vdW-DF2": 2.16, "RPBE": 2.31}, "binding_energy_eV": {"r²SCAN+rVV10": 0.66, "HSE06+rVV10": 0.61, "rev-vdW-DF2": 0.73, "RPBE": 0.31}, "top_over_the_free_atom_eV": {"r²SCAN+rVV10": 2.5, "HSE06+rVV10": 2.67, "rev-vdW-DF2": 1.63, "RPBE": 2.35}, "deepest_minimum_over_the_solid_metal_eV": {"r²SCAN+rVV10": 5.34}, "top_over_the_solid_metal_eV": {"r²SCAN+rVV10": 8.49}, "deepest_minimum_over_an_adatom_on_the_perfect_sheet_eV": {"r²SCAN+rVV10": -0.41, "HSE06+rVV10": -0.38, "rev-vdW-DF2": -0.47, "RPBE": -0.43}, "top_over_an_adatom_on_the_perfect_sheet_eV": {"r²SCAN+rVV10": 2.75, "HSE06+rVV10": 2.9, "rev-vdW-DF2": 1.89, "RPBE": 2.22}}, "agreement": {"barrier_from_above": "The 4 functionals span 0.92 eV (29% of r²SCAN+rVV10's value), and agree on the sign.", "binding_energy": "The 4 functionals span 0.42 eV (64% of r²SCAN+rVV10's value), and agree on the sign.", "top_over_the_free_atom": "The 4 functionals span 1.04 eV (42% of r²SCAN+rVV10's value), and agree on the sign."}, "rates": {"about": "log₁₀ of the passages a second of an atom at the upper landing, by Arrhenius's law with an assumed, and not calculated, attempt frequency of 10¹³ per second. It leaves out getting away on the far side, and the atom's leaving by easier ways.", "at_100_C": {"r²SCAN+rVV10": -29.5, "HSE06+rVV10": -31.3, "rev-vdW-DF2": -18.9, "RPBE": -22.9, "spread_in_decades": 12.4}, "at_400_C": {"r²SCAN+rVV10": -10.6, "HSE06+rVV10": -11.6, "rev-vdW-DF2": -4.7, "RPBE": -6.9, "spread_in_decades": 6.9}}, "landing_from_above": {"height_A": 2.59, "nearest_neighbours_A": {"B": [2.57, 2.57]}, "guest_hirshfeld_moment_muB": 5.29, "guest_bader_charge_e": 0.23, "largest_move_of_a_sheet_atom_A": 0.07, "cell_moment_muB": {"r²SCAN+rVV10": 6.0, "HSE06+rVV10": 6.0, "rev-vdW-DF2": 6.0, "RPBE": 6.0}, "highest_filled_and_lowest_empty_level_from_the_upper_vacuum_eV": {"r²SCAN+rVV10": [-4.32, -2.49], "HSE06+rVV10": [-4.4, -2.3]}}, "landing_from_below": {"height_A": -2.43, "nearest_neighbours_A": {"B": [2.65, 2.65]}, "guest_hirshfeld_moment_muB": 5.32, "guest_bader_charge_e": 0.21, "largest_move_of_a_sheet_atom_A": 0.07, "cell_moment_muB": {"r²SCAN+rVV10": 6.0, "HSE06+rVV10": 6.0, "rev-vdW-DF2": 6.0, "RPBE": 6.0}, "highest_filled_and_lowest_empty_level_from_the_upper_vacuum_eV": {"r²SCAN+rVV10": [-4.28, -2.68], "HSE06+rVV10": [-4.33, -2.43]}}, "top_of_the_path": {"height_A": 0.24, "nearest_neighbours_A": {"N": [1.94, 2.19], "B": [1.94, 2.02, 2.16, 2.41]}, "guest_hirshfeld_moment_muB": 1.41, "guest_bader_charge_e": 0.76, "sheet_bonds_opened": ["B–N from 1.52 to 3.40 Å"], "largest_move_of_a_sheet_atom_A": 1.4, "cell_moment_muB": {"r²SCAN+rVV10": 2.0, "HSE06+rVV10": 2.0, "rev-vdW-DF2": 2.0, "RPBE": 2.0}, "highest_filled_and_lowest_empty_level_from_the_upper_vacuum_eV": {"r²SCAN+rVV10": [-3.99, -3.04], "HSE06+rVV10": [-4.51, -2.76]}, "energy_of_bending_the_sheet_alone_eV": 7.14}, "path": {"about": "From above to below, in r²SCAN+rVV10. Energies count from the landing from above, and the images' include the smearing's entropy.", "steps": [{"minimum_eV": 0.0, "height_A": 2.59, "nearest_neighbours_A": {"B": [2.57, 2.57]}}, {"hop": "climbed", "top_eV": 0.84, "images_height_A": [2.59, 2.51, 2.21, 1.95, 1.91, 1.85], "images_eV": [0.0, 0.02, 0.3, 0.76, 0.84, 0.78], "images_cell_moment_muB": [6.0, 6.0, 6.0, 4.0, 4.0, 4.0]}, {"minimum_eV": 0.78, "height_A": 1.85, "nearest_neighbours_A": {"N": [2.02], "B": [2.14]}}, {"hop": "climbed", "top_eV": 3.15, "images_height_A": [1.85, 1.87, 1.46, 1.43, 0.24, -1.14, -1.94, -2.4, -2.43], "images_eV": [0.78, 0.85, 1.55, 1.86, 3.15, 1.86, 1.36, 0.32, 0.17], "images_cell_moment_muB": [4.0, 4.0, 0.0, 0.0, 2.0, 0.0, 4.0, 6.0, 6.0]}, {"minimum_eV": 0.17, "height_A": -2.43, "nearest_neighbours_A": {"B": [2.65, 2.65]}}], "crosses_this_far_from_the_axis_A": 0.6}, "structures": {"about": "Cartesian positions in Å, from r²SCAN+rVV10, of the guest and of 24 of the sheet's atoms about its way.", "cell": [[13.252, 0.0, 0.0], [0.0, 19.331, 0.0], [0.0, 0.0, 14.0]], "empty": ["N 2.84 1.18 1.08", "B 0.93 -3.14 0.40", "B 1.44 0.83 1.02", "B 1.44 -0.83 1.02", "N 0.45 -1.79 0.70", "B 3.67 0.00 1.03", "N 2.84 -1.18 1.08", "B -0.96 -1.41 0.66", "N -3.78 -1.18 1.08", "B -3.30 -2.42 0.64", "N -1.87 -2.55 0.48", "B -2.95 0.00 1.03", "N -1.51 0.00 0.80", "N -3.78 1.18 1.08", "B -3.30 2.42 0.64", "B -1.41 -3.88 0.17", "N -1.87 2.55 0.48", "B -1.41 3.88 0.17", "N 0.45 1.79 0.70", "B -0.96 1.41 0.66", "B 0.93 3.14 0.40", "N 0.00 4.20 0.11", "N 2.35 3.44 0.35", "B 3.33 2.42 0.64"], "landing_from_above": ["Mo 0.80 0.01 3.44", "N 2.85 1.18 1.11", "B 0.93 -3.13 0.40", "B 1.44 0.84 1.09", "B 1.44 -0.83 1.10", "N 0.45 -1.79 0.70", "B 3.68 0.00 1.05", "N 2.85 -1.17 1.12", "B -0.96 -1.41 0.66", "N -3.78 -1.17 1.10", "B -3.30 -2.41 0.65", "N -1.87 -2.54 0.47", "B -2.95 0.00 1.04", "N -1.51 0.00 0.81", "N -3.78 1.18 1.09", "B -3.30 2.41 0.62", "B -1.41 -3.88 0.17", "N -1.87 2.54 0.45", "B -1.41 3.88 0.14", "N 0.45 1.79 0.69", "B -0.96 1.41 0.65", "B 0.93 3.13 0.37", "N 0.00 4.19 0.07", "N 2.35 3.43 0.33", "B 3.33 2.41 0.63"], "landing_from_below": ["Mo 1.36 -0.03 -1.55", "N 2.85 1.18 1.06", "B 0.93 -3.16 0.46", "B 1.45 0.83 0.95", "B 1.45 -0.82 0.98", "N 0.44 -1.81 0.73", "B 3.68 0.00 1.03", "N 2.85 -1.17 1.09", "B -0.97 -1.41 0.69", "N -3.78 -1.17 1.10", "B -3.30 -2.42 0.68", "N -1.87 -2.56 0.52", "B -2.95 0.00 1.03", "N -1.51 0.00 0.80", "N -3.78 1.18 1.07", "B -3.30 2.42 0.62", "B -1.41 -3.90 0.22", "N -1.87 2.55 0.46", "B -1.41 3.89 0.15", "N 0.44 1.81 0.69", "B -0.97 1.41 0.66", "B 0.93 3.16 0.39", "N 0.00 4.21 0.10", "N 2.35 3.45 0.34", "B 3.33 2.42 0.63"], "top_of_the_path": ["Mo -0.38 0.43 0.75", "N 2.88 1.09 0.01", "B 0.91 -3.24 1.22", "B 1.48 0.91 0.12", "B 1.36 -0.83 1.01", "N 0.42 -1.88 1.49", "B 3.66 0.01 0.51", "N 2.79 -1.05 0.98", "B -1.07 -1.67 1.71", "N -3.87 -1.16 1.42", "B -3.38 -2.50 1.39", "N -1.96 -2.78 1.51", "B -2.96 -0.04 1.40", "N -1.66 -0.35 1.98", "N -3.62 1.17 0.74", "B -3.23 2.35 -0.02", "B -1.46 -4.07 1.14", "N -1.93 2.60 -0.67", "B -1.41 3.93 -0.81", "N 0.54 1.79 -0.69", "B -0.90 1.64 -0.67", "B 1.02 3.15 -0.77", "N 0.02 4.20 -0.91", "N 2.43 3.40 -0.66", "B 3.39 2.35 -0.32"]}, "run_times": ["relaxation with r²SCAN+rVV10 in our DFT code (2 atoms): 4 s on 8 vCPUs (AMD EPYC).", "starting structures, relaxed by the learned potential PET-MAD-S 1.6 (96 atoms): 117 s on 4 vCPUs (AMD EPYC).", "relaxation with r²SCAN+rVV10 in our DFT code (96 atoms): 33 s on 16 vCPUs (AMD EPYC).", "r²SCAN+rVV10 relaxations in our DFT code, with searches for lower electronic states, 13 runs (96 to 97 atoms): 25 to 1,035 s each on 16 vCPUs (AMD EPYC, Intel Xeon).", "a search for resting places and paths, by the learned potential PET-MAD-S 1.6 (97 atoms): 2,009 s on 8 vCPUs (AMD EPYC).", "r²SCAN+rVV10 climbing elastic band in our DFT code, with a search for lower electronic states at its top, 2 runs (97 atoms): 899 to 3,082 s each on 16 vCPUs (AMD EPYC).", "single points in our DFT code, with searches for lower electronic states, by r²SCAN+rVV10, rev-vdW-DF2, RPBE, 5 runs (1 to 97 atoms): 44 to 233 s each on 16 vCPUs (AMD EPYC, Intel Xeon).", "HSE06+rVV10 single point in our DFT code, started from r²SCAN+rVV10's, with searches for lower electronic states, 5 runs (1 to 97 atoms): 12 to 32 s each on one H200.", "single points in our DFT code, with searches for lower electronic states, by r²SCAN+rVV10 (96 atoms): 204 s on 16 vCPUs (AMD EPYC).", "r²SCAN+rVV10 relaxation of the solid metal in our DFT code (1 atoms): 9 s on 8 vCPUs (AMD EPYC)."]}